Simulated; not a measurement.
{"material": "amorphous Nb₀.₆Ti₀.₄O₂.₃ on 4H-SiC", "family": "amorphous insulators on GaN and silicon carbide", "design": {"channel": "4H-SiC", "host": "Nb", "guest": "Ti", "share": 0.4, "nitrogen": 0}, "what": "one periodic stack of amorphous Nb₀.₆Ti₀.₄O₂.₃ and 4H-SiC(0001), with two interfaces", "formula": "Nb18Ti12C120H24O81Si120", "method": "Quenched from the melt with the learned potential PET-MAD, and partly relaxed in r²SCAN with the channel's inner planes held. The barriers use this stack's line-up, HSE06 edges for the channel, and dielectric-dependent PBE0 edges for the vibrating glass. The channel is two mirrored halves, whose backs are capped with hydrogen and face each other across a gap.", "check_against_measurements": {"summary": "Barriers for holes were compared with 18 photoemission values from three groups, mostly of simple oxides on GaN. A change of insulator within one group's values was 0.63 eV off, against 1.03 eV for predicting no change, but among the metal oxides alone it was hardly better than predicting no change. Barriers for electrons failed the same check (1.6 eV off, no better than no change), and oxynitrides, the interface's own dipole and the other properties are unchecked.", "properties": {"barrier for holes": {"bar": "missed, with an error in a change of 0.63 eV, where 0.5 was allowed and predicting no change gives 1.03", "least_change_taken_as_resolved": "0.65 eV"}}, "failed": {"barrier for electrons": "an error in a change of 1.63 eV, against a bar of 0.50 and 1.60 for predicting no change"}}, "known_limit": "Against 12 measured cases on GaN and SiC, ten of this method's conduction edges were within about 0.8 eV, as often high as low. MgO's was about 3 eV too low, and that of an oxide of Al and Ti 1.5 eV too high. So a change in the barrier for electrons between insulators was no better than predicting none.", "caveats": ["By our own rule, a cell is partly crystallised if its cations' strongest Bragg peak is over half a perfect crystal's. Glassy ones have 0.15 to 0.4 of it, and some lie between.", "The hybrid's gaps of these glasses can miss those of real films by about 2 eV either way. Silica's is 9.9 eV against a measured 8.9 (Afanas'ev and Stesmans, 2000), and MgO's barriers on GaN are 2.3 eV for holes and 0.1 for electrons, against a measured 1.2 and 2.8 (Supardan and colleagues, 2019)."], "quench_ps": 13.8, "partly_crystallised": false, "strongest_bragg_peak_of_the_cations": 0.283, "barriers_ev": {"electrons": -0.544, "holes": 2.276}, "r2scan_gap_at_one_k_point_ev": 1.641, "largest_force_left_ev_angstrom": 0.104, "structure_from_learned_potential": {"lattice_angstrom": [[9.228, 5.328, 0.0], [-9.228, 5.328, 0.0], [0.0, 0.0, 49.099]], "sites_fractional": [["Si", 0.9965, 0.5009, 0.5592], ["Si", 0.171, 0.8377, 0.5579], ["Si", 0.0033, 0.0052, 0.5599], ["Si", 0.1704, 0.3383, 0.5584], ["Si", 0.3337, 0.6662, 0.5581], ["Si", 0.3365, 0.1687, 0.5579], ["Si", 0.4992, 0.4999, 0.5579], ["Si", 0.6675, 0.8364, 0.5617], ["Si", 0.5004, 0.0022, 0.5572], ["Si", 0.6679, 0.3373, 0.5582], ["Si", 0.8353, 0.6682, 0.5588], ["Si", 0.8332, 0.1697, 0.5559], ["C", 0.1659, 0.6671, 0.5461], ["C", 0.335, 0.0028, 0.5443], ["C", 0.1686, 0.1694, 0.5461], ["C", 0.3351, 0.502, 0.5445], ["C", 0.502, 0.8349, 0.5463], ["C", 0.5012, 0.335, 0.545], ["C", 0.6679, 0.67, 0.547], ["C", 0.8342, 0.0005, 0.5464], ["C", 0.6659, 0.1695, 0.5447], ["C", 0.8333, 0.5022, 0.5449], ["C", 0.0016, 0.8371, 0.5465], ["C", 0.0023, 0.3369, 0.5455], ["Si", 0.1662, 0.6664, 0.5073], ["Si", 0.3336, 0.0005, 0.5065], ["Si", 0.1668, 0.1669, 0.5073], ["Si", 0.3336, 0.5002, 0.5067], ["Si", 0.5007, 0.8333, 0.5074], ["Si", 0.5002, 0.3336, 0.5068], ["Si", 0.6668, 0.6676, 0.5078], ["Si", 0.8333, 0.9992, 0.5075], ["Si", 0.6661, 0.1673, 0.5066], ["Si", 0.8332, 0.5004, 0.5069], ["Si", 0.0001, 0.8341, 0.5075], ["Si", 0.0008, 0.3345, 0.507], ["C", 0.1667, 0.5, 0.4941], ["C", 0.3333, 0.8333, 0.4941], ["C", 0.1667, 1.0, 0.4941], ["C", 0.3333, 0.3333, 0.4941], ["C", 0.5, 0.6667, 0.4941], ["C", 0.5, 0.1667, 0.4941], ["C", 0.6667, 0.5, 0.4941], ["C", 0.8333, 0.8333, 0.4941], ["C", 0.6667, 1.0, 0.4941], ["C", 0.8333, 0.3333, 0.4941], ["C", 0.0, 0.6667, 0.4941], ["C", 0.0, 0.1667, 0.4941], ["Si", 0.1667, 0.5, 0.4556], ["Si", 0.3333, 0.8333, 0.4556], ["Si", 0.1667, 1.0, 0.4556], ["Si", 0.3333, 0.3333, 0.4556], ["Si", 0.5, 0.6667, 0.4556], ["Si", 0.5, 0.1667, 0.4556], ["Si", 0.6667, 0.5, 0.4556], ["Si", 0.8333, 0.8333, 0.4556], ["Si", 0.6667, 1.0, 0.4556], ["Si", 0.8333, 0.3333, 0.4556], ["Si", 0.0, 0.6667, 0.4556], ["Si", 0.0, 0.1667, 0.4556], ["C", 0.1667, 0.6667, 0.4427], ["C", 0.3333, 0.0, 0.4427], ["C", 0.1667, 0.1667, 0.4427], ["C", 0.3333, 0.5, 0.4427], ["C", 0.5, 0.8333, 0.4427], ["C", 0.5, 0.3333, 0.4427], ["C", 0.6667, 0.6667, 0.4427], ["C", 0.8333, 0.0, 0.4427], ["C", 0.6667, 0.1667, 0.4427], ["C", 0.8333, 0.5, 0.4427], ["C", 0.0, 0.8333, 0.4427], ["C", 0.0, 0.3333, 0.4427], ["Si", 0.1667, 0.6667, 0.4043], ["Si", 0.3333, 0.0, 0.4043], ["Si", 0.1667, 0.1667, 0.4043], ["Si", 0.3333, 0.5, 0.4043], ["Si", 0.5, 0.8333, 0.4043], ["Si", 0.5, 0.3333, 0.4043], ["Si", 0.6667, 0.6667, 0.4043], ["Si", 0.8333, 0.0, 0.4043], ["Si", 0.6667, 0.1667, 0.4043], ["Si", 0.8333, 0.5, 0.4043], ["Si", 0.0, 0.8333, 0.4043], ["Si", 0.0, 0.3333, 0.4043], ["C", 1.0, 0.5, 0.3916], ["C", 0.1667, 0.8333, 0.3916], ["C", 0.0, 0.0, 0.3916], ["C", 0.1667, 0.3333, 0.3916], ["C", 0.3333, 0.6667, 0.3916], ["C", 0.3333, 0.1667, 0.3916], ["C", 0.5, 0.5, 0.3916], ["C", 0.6667, 0.8333, 0.3916], ["C", 0.5, 1.0, 0.3916], ["C", 0.6667, 0.3333, 0.3916], ["C", 0.8333, 0.6667, 0.3916], ["C", 0.8333, 0.1667, 0.3916], ["Si", 1.0, 0.5, 0.353], ["Si", 0.1667, 0.8333, 0.353], ["Si", 0.0, 0.0, 0.353], ["Si", 0.1667, 0.3333, 0.353], ["Si", 0.3333, 0.6667, 0.353], ["Si", 0.3333, 0.1667, 0.353], ["Si", 0.5, 0.5, 0.353], ["Si", 0.6667, 0.8333, 0.353], ["Si", 0.5, 1.0, 0.353], ["Si", 0.6667, 0.3333, 0.353], ["Si", 0.8333, 0.6667, 0.353], ["Si", 0.8333, 0.1667, 0.353], ["C", 0.1667, 0.6667, 0.3402], ["C", 0.3333, 0.0, 0.3402], ["C", 0.1667, 0.1667, 0.3402], ["C", 0.3333, 0.5, 0.3402], ["C", 0.5, 0.8333, 0.3402], ["C", 0.5, 0.3333, 0.3402], ["C", 0.6667, 0.6667, 0.3402], ["C", 0.8333, 0.0, 0.3402], ["C", 0.6667, 0.1667, 0.3402], ["C", 0.8333, 0.5, 0.3402], ["C", 0.0, 0.8333, 0.3402], ["C", 0.0, 0.3333, 0.3402], ["H", 0.1667, 0.6667, 0.3184], ["H", 0.3333, 0.0, 0.3184], ["H", 0.1667, 0.1667, 0.3184], ["H", 0.3333, 0.5, 0.3184], ["H", 0.5, 0.8333, 0.3184], ["H", 0.5, 0.3333, 0.3184], ["H", 0.6667, 0.6667, 0.3184], ["H", 0.8333, 0.0, 0.3184], ["H", 0.6667, 0.1667, 0.3184], ["H", 0.8333, 0.5, 0.3184], ["H", 0.0, 0.8333, 0.3184], ["H", 0.0, 0.3333, 0.3184], ["Si", 0.9983, 0.5021, 0.0009], ["Si", 0.1687, 0.8388, 0.9994], ["Si", 0.996, 0.9979, 0.9976], ["Si", 0.1653, 0.3397, 0.0003], ["Si", 0.3338, 0.6703, 0.001], ["Si", 0.3348, 0.1776, 0.999], ["Si", 0.4981, 0.5054, 0.0016], ["Si", 0.6617, 0.8339, 0.0021], ["Si", 0.4963, 0.0021, 0.9999], ["Si", 0.6682, 0.3383, 0.0002], ["Si", 0.8348, 0.6714, 0.9991], ["Si", 0.8297, 0.1701, 0.9993], ["C", 0.1658, 0.6697, 0.0126], ["C", 0.3325, 0.0071, 0.0122], ["C", 0.1626, 0.1683, 0.0112], ["C", 0.3316, 0.5034, 0.0141], ["C", 0.4972, 0.8371, 0.0139], ["C", 0.5018, 0.3391, 0.0129], ["C", 0.6682, 0.6695, 0.0133], ["C", 0.8324, 0.0031, 0.0115], ["C", 0.6639, 0.1684, 0.0126], ["C", 0.8338, 0.5051, 0.0128], ["C", 0.0007, 0.8364, 0.0121], ["C", 0.997, 0.3347, 0.0131], ["Si", 0.1664, 0.6672, 0.0512], ["Si", 0.3331, 0.0016, 0.0509], ["Si", 0.1656, 0.1663, 0.0505], ["Si", 0.3329, 0.5005, 0.0518], ["Si", 0.4993, 0.834, 0.0518], ["Si", 0.5003, 0.3339, 0.0512], ["Si", 0.6673, 0.6669, 0.0515], ["Si", 0.8339, 0.0011, 0.0507], ["Si", 0.6661, 0.1667, 0.051], ["Si", 0.8335, 0.5012, 0.0512], ["Si", 0.0003, 0.834, 0.0508], ["Si", 0.9994, 0.3333, 0.0513], ["C", 0.1667, 0.5, 0.064], ["C", 0.3333, 0.8333, 0.064], ["C", 0.1667, 1.0, 0.064], ["C", 0.3333, 0.3333, 0.064], ["C", 0.5, 0.6667, 0.064], ["C", 0.5, 0.1667, 0.064], ["C", 0.6667, 0.5, 0.064], ["C", 0.8333, 0.8333, 0.064], ["C", 0.6667, 1.0, 0.064], ["C", 0.8333, 0.3333, 0.064], ["C", 0.0, 0.6667, 0.064], ["C", 0.0, 0.1667, 0.064], ["Si", 0.1667, 0.5, 0.1026], ["Si", 0.3333, 0.8333, 0.1026], ["Si", 0.1667, 1.0, 0.1026], ["Si", 0.3333, 0.3333, 0.1026], ["Si", 0.5, 0.6667, 0.1026], ["Si", 0.5, 0.1667, 0.1026], ["Si", 0.6667, 0.5, 0.1026], ["Si", 0.8333, 0.8333, 0.1026], ["Si", 0.6667, 1.0, 0.1026], ["Si", 0.8333, 0.3333, 0.1026], ["Si", 0.0, 0.6667, 0.1026], ["Si", 0.0, 0.1667, 0.1026], ["C", 0.1667, 0.6667, 0.1154], ["C", 0.3333, 0.0, 0.1154], ["C", 0.1667, 0.1667, 0.1154], ["C", 0.3333, 0.5, 0.1154], ["C", 0.5, 0.8333, 0.1154], ["C", 0.5, 0.3333, 0.1154], ["C", 0.6667, 0.6667, 0.1154], ["C", 0.8333, 0.0, 0.1154], ["C", 0.6667, 0.1667, 0.1154], ["C", 0.8333, 0.5, 0.1154], ["C", 0.0, 0.8333, 0.1154], ["C", 0.0, 0.3333, 0.1154], ["Si", 0.1667, 0.6667, 0.1539], ["Si", 0.3333, 0.0, 0.1539], ["Si", 0.1667, 0.1667, 0.1539], ["Si", 0.3333, 0.5, 0.1539], ["Si", 0.5, 0.8333, 0.1539], ["Si", 0.5, 0.3333, 0.1539], ["Si", 0.6667, 0.6667, 0.1539], ["Si", 0.8333, 0.0, 0.1539], ["Si", 0.6667, 0.1667, 0.1539], ["Si", 0.8333, 0.5, 0.1539], ["Si", 0.0, 0.8333, 0.1539], ["Si", 0.0, 0.3333, 0.1539], ["C", 1.0, 0.5, 0.1666], ["C", 0.1667, 0.8333, 0.1666], ["C", 0.0, 0.0, 0.1666], ["C", 0.1667, 0.3333, 0.1666], ["C", 0.3333, 0.6667, 0.1666], ["C", 0.3333, 0.1667, 0.1666], ["C", 0.5, 0.5, 0.1666], ["C", 0.6667, 0.8333, 0.1666], ["C", 0.5, 1.0, 0.1666], ["C", 0.6667, 0.3333, 0.1666], ["C", 0.8333, 0.6667, 0.1666], ["C", 0.8333, 0.1667, 0.1666], ["Si", 1.0, 0.5, 0.2051], ["Si", 0.1667, 0.8333, 0.2051], ["Si", 0.0, 0.0, 0.2051], ["Si", 0.1667, 0.3333, 0.2051], ["Si", 0.3333, 0.6667, 0.2051], ["Si", 0.3333, 0.1667, 0.2051], ["Si", 0.5, 0.5, 0.2051], ["Si", 0.6667, 0.8333, 0.2051], ["Si", 0.5, 1.0, 0.2051], ["Si", 0.6667, 0.3333, 0.2051], ["Si", 0.8333, 0.6667, 0.2051], ["Si", 0.8333, 0.1667, 0.2051], ["C", 0.1667, 0.6667, 0.218], ["C", 0.3333, 0.0, 0.218], ["C", 0.1667, 0.1667, 0.218], ["C", 0.3333, 0.5, 0.218], ["C", 0.5, 0.8333, 0.218], ["C", 0.5, 0.3333, 0.218], ["C", 0.6667, 0.6667, 0.218], ["C", 0.8333, 0.0, 0.218], ["C", 0.6667, 0.1667, 0.218], ["C", 0.8333, 0.5, 0.218], ["C", 0.0, 0.8333, 0.218], ["C", 0.0, 0.3333, 0.218], ["H", 0.1667, 0.6667, 0.2398], ["H", 0.3333, 0.0, 0.2398], ["H", 0.1667, 0.1667, 0.2398], ["H", 0.3333, 0.5, 0.2398], ["H", 0.5, 0.8333, 0.2398], ["H", 0.5, 0.3333, 0.2398], ["H", 0.6667, 0.6667, 0.2398], ["H", 0.8333, 0.0, 0.2398], ["H", 0.6667, 0.1667, 0.2398], ["H", 0.8333, 0.5, 0.2398], ["H", 0.0, 0.8333, 0.2398], ["H", 0.0, 0.3333, 0.2398], ["O", 0.1773, 0.9146, 0.6869], ["O", 0.7815, 0.0747, 0.7811], ["Nb", 0.1254, 0.7742, 0.7765], ["Nb", 0.3487, 0.9917, 0.6152], ["O", 0.847, 0.8735, 0.6408], ["Nb", 0.7753, 0.6636, 0.7423], ["O", 0.4426, 0.2784, 0.9137], ["O", 0.1447, 0.0908, 0.7261], ["O", 0.0426, 0.2267, 0.7454], ["O", 0.477, 0.8168, 0.9239], ["O", 0.1405, 0.6472, 0.6821], ["Ti", 0.855, 0.5351, 0.6157], ["O", 0.1637, 0.7632, 0.7417], ["O", 0.8203, 0.1769, 0.5887], ["O", 0.8385, 0.641, 0.9088], ["O", 0.3393, 0.4902, 0.8756], ["O", 0.4932, 0.0055, 0.5906], ["O", 0.1592, 0.9605, 0.6356], ["O", 0.0126, 0.0181, 0.5935], ["Ti", 0.9567, 0.2374, 0.7764], ["O", 0.5313, 0.7904, 0.7952], ["O", 0.584, 0.4542, 0.8661], ["O", 0.1866, 0.6776, 0.9258], ["O", 0.9718, 0.1812, 0.634], ["O", 0.8225, 0.1853, 0.9658], ["Nb", 0.5356, 0.1705, 0.7229], ["O", 0.9728, 0.4952, 0.5922], ["Nb", 0.3622, 0.6184, 0.7934], ["Nb", 0.5321, 0.6951, 0.9401], ["Ti", 0.1608, 0.1476, 0.7649], ["O", 0.4779, 0.9879, 0.9667], ["O", 0.3488, 0.2158, 0.9665], ["O", 0.4707, 0.1678, 0.6356], ["Nb", 0.4268, 0.4314, 0.7329], ["O", 0.9931, 0.4893, 0.967], ["O", 0.1748, 0.494, 0.6407], ["O", 0.9915, 0.3708, 0.9223], ["Ti", 0.6475, 0.8322, 0.6346], ["Ti", 0.0379, 0.4802, 0.6637], ["O", 0.6689, 0.3491, 0.5917], ["O", 0.1841, 0.3552, 0.5913], ["O", 0.676, 0.4816, 0.6351], ["Ti", 0.7931, 0.4296, 0.7629], ["O", 0.6608, 0.2366, 0.7526], ["Nb", 0.6685, 0.4703, 0.9023], ["Nb", 0.2447, 0.1171, 0.9022], ["O", 0.6033, 0.614, 0.7234], ["O", 0.8434, 0.6614, 0.5922], ["Nb", 0.3344, 0.8664, 0.9394], ["O", 0.1964, 0.8587, 0.5905], ["Nb", 0.0657, 0.1998, 0.7013], ["O", 0.1944, 0.2255, 0.9232], ["O", 0.5059, 0.3252, 0.7145], ["O", 0.0896, 0.2032, 0.7942], ["Ti", 0.6724, 0.8966, 0.7681], ["Ti", 0.3752, 0.3573, 0.9405], ["Nb", 0.8127, 0.1923, 0.6256], ["O", 0.6624, 0.0202, 0.6374], ["Ti", 0.1571, 0.7916, 0.6595], ["O", 0.3252, 0.9921, 0.9146], ["Nb", 0.9039, 0.8223, 0.9348], ["O", 0.337, 0.6766, 0.9675], ["O", 0.3685, 0.5514, 0.7602], ["O", 0.8508, 0.3658, 0.6431], ["O", 0.1515, 0.9664, 0.7761], ["O", 0.6366, 0.8144, 0.9695], ["O", 0.3355, 0.518, 0.9278], ["O", 0.3293, 0.8551, 0.6415], ["O", 0.9929, 0.6417, 0.6419], ["O", 0.3515, 0.1683, 0.5914], ["O", 0.4844, 0.4822, 0.5911], ["Nb", 0.3177, 0.5053, 0.6173], ["O", 0.692, 0.3486, 0.9673], ["O", 0.7767, 0.8085, 0.7666], ["O", 0.6039, 0.8998, 0.7347], ["O", 0.8421, 0.5232, 0.7318], ["O", 0.0563, 0.9444, 0.9097], ["O", 0.3609, 0.0268, 0.733], ["O", 0.1839, 0.8444, 0.966], ["O", 0.7268, 0.3409, 0.914], ["O", 0.3588, 0.3641, 0.6353], ["O", 0.2773, 0.3808, 0.7107], ["O", 0.6647, 0.4993, 0.768], ["O", 0.9477, 0.8068, 0.7254], ["O", 0.2283, 0.6878, 0.7964], ["Nb", 0.5072, 0.3448, 0.6189], ["Ti", 0.8273, 0.3323, 0.9455], ["O", 0.7386, 0.816, 0.9242], ["O", 0.4876, 0.6595, 0.6342], ["O", 0.2734, 0.1978, 0.8661], ["O", 0.3697, 0.4873, 0.8199], ["O", 0.8427, 0.6836, 0.9655], ["Ti", 0.672, 0.9659, 0.6998], ["Nb", 0.023, 0.0242, 0.6328], ["Nb", 0.3903, 0.4021, 0.8538], ["O", 0.3326, 0.6494, 0.591], ["O", 0.6286, 0.8378, 0.674], ["O", 0.6117, 0.103, 0.6958], ["O", 0.0985, 0.1252, 0.6703], ["O", 0.3453, 0.2902, 0.7622], ["Nb", 0.1567, 0.5001, 0.9398], ["O", 0.8678, 0.061, 0.7041], ["O", 0.9341, 0.6534, 0.7794], ["O", 0.568, 0.5373, 0.9235], ["Ti", 0.1486, 0.9188, 0.7217], ["O", 0.9326, 0.3928, 0.7798], ["O", 0.0245, 0.3446, 0.6881], ["O", 0.486, 0.5151, 0.9686], ["O", 0.9779, 0.9695, 0.9643], ["O", 0.6707, 0.8433, 0.595], ["O", 0.1727, 0.3649, 0.9675]]}, "structure_after_r2scan": {"lattice_angstrom": [[9.228, 5.328, 0.0], [-9.228, 5.328, 0.0], [0.0, 0.0, 49.099]], "sites_fractional": [["Si", 0.9959, 0.4979, 0.5588], ["Si", 0.1709, 0.8344, 0.5574], ["Si", 0.0033, 0.0012, 0.5593], ["Si", 0.169, 0.3338, 0.5578], ["Si", 0.3326, 0.6616, 0.5581], ["Si", 0.3367, 0.1646, 0.5578], ["Si", 0.498, 0.4951, 0.5577], ["Si", 0.667, 0.8318, 0.5607], ["Si", 0.4999, 0.9977, 0.5569], ["Si", 0.6672, 0.3342, 0.5575], ["Si", 0.8338, 0.6649, 0.5578], ["Si", 0.8331, 0.1668, 0.5565], ["C", 0.1657, 0.664, 0.546], ["C", 0.3351, 0.9996, 0.5441], ["C", 0.1686, 0.1659, 0.546], ["C", 0.3344, 0.4983, 0.5444], ["C", 0.5009, 0.8308, 0.5461], ["C", 0.5005, 0.3315, 0.5447], ["C", 0.6663, 0.6658, 0.5465], ["C", 0.8342, 0.9984, 0.5466], ["C", 0.6662, 0.1662, 0.545], ["C", 0.8329, 0.4993, 0.5445], ["C", 0.0013, 0.8338, 0.5462], ["C", 0.001, 0.3335, 0.5456], ["Si", 0.1662, 0.6658, 0.5072], ["Si", 0.3337, 0.0001, 0.5064], ["Si", 0.167, 0.1664, 0.5072], ["Si", 0.3335, 0.4997, 0.5066], ["Si", 0.5003, 0.8325, 0.5073], ["Si", 0.5, 0.3329, 0.5067], ["Si", 0.6663, 0.6666, 0.5074], ["Si", 0.8334, 0.9991, 0.5074], ["Si", 0.6662, 0.1668, 0.5067], ["Si", 0.8332, 0.4998, 0.5067], ["Si", 0.0002, 0.8336, 0.5072], ["Si", 0.0005, 0.3339, 0.507], ["C", 0.1667, 0.5, 0.4941], ["C", 0.3333, 0.8333, 0.4941], ["C", 0.1667, 1.0, 0.4941], ["C", 0.3333, 0.3333, 0.4941], ["C", 0.5, 0.6667, 0.4941], ["C", 0.5, 0.1667, 0.4941], ["C", 0.6667, 0.5, 0.4941], ["C", 0.8333, 0.8333, 0.4941], ["C", 0.6667, 1.0, 0.4941], ["C", 0.8333, 0.3333, 0.4941], ["C", 0.0, 0.6667, 0.4941], ["C", 0.0, 0.1667, 0.4941], ["Si", 0.1667, 0.5, 0.4556], ["Si", 0.3333, 0.8333, 0.4556], ["Si", 0.1667, 1.0, 0.4556], ["Si", 0.3333, 0.3333, 0.4556], ["Si", 0.5, 0.6667, 0.4556], ["Si", 0.5, 0.1667, 0.4556], ["Si", 0.6667, 0.5, 0.4556], ["Si", 0.8333, 0.8333, 0.4556], ["Si", 0.6667, 1.0, 0.4556], ["Si", 0.8333, 0.3333, 0.4556], ["Si", 0.0, 0.6667, 0.4556], ["Si", 0.0, 0.1667, 0.4556], ["C", 0.1667, 0.6667, 0.4427], ["C", 0.3333, 0.0, 0.4427], ["C", 0.1667, 0.1667, 0.4427], ["C", 0.3333, 0.5, 0.4427], ["C", 0.5, 0.8333, 0.4427], ["C", 0.5, 0.3333, 0.4427], ["C", 0.6667, 0.6667, 0.4427], ["C", 0.8333, 0.0, 0.4427], ["C", 0.6667, 0.1667, 0.4427], ["C", 0.8333, 0.5, 0.4427], ["C", 0.0, 0.8333, 0.4427], ["C", 0.0, 0.3333, 0.4427], ["Si", 0.1667, 0.6667, 0.4043], ["Si", 0.3333, 0.0, 0.4043], ["Si", 0.1667, 0.1667, 0.4043], ["Si", 0.3333, 0.5, 0.4043], ["Si", 0.5, 0.8333, 0.4043], ["Si", 0.5, 0.3333, 0.4043], ["Si", 0.6667, 0.6667, 0.4043], ["Si", 0.8333, 0.0, 0.4043], ["Si", 0.6667, 0.1667, 0.4043], ["Si", 0.8333, 0.5, 0.4043], ["Si", 0.0, 0.8333, 0.4043], ["Si", 0.0, 0.3333, 0.4043], ["C", 1.0, 0.5, 0.3916], ["C", 0.1667, 0.8333, 0.3916], ["C", 0.0, 0.0, 0.3916], ["C", 0.1667, 0.3333, 0.3916], ["C", 0.3333, 0.6667, 0.3916], ["C", 0.3333, 0.1667, 0.3916], ["C", 0.5, 0.5, 0.3916], ["C", 0.6667, 0.8333, 0.3916], ["C", 0.5, 1.0, 0.3916], ["C", 0.6667, 0.3333, 0.3916], ["C", 0.8333, 0.6667, 0.3916], ["C", 0.8333, 0.1667, 0.3916], ["Si", 1.0, 0.5, 0.353], ["Si", 0.1667, 0.8333, 0.353], ["Si", 0.0, 0.0, 0.353], ["Si", 0.1667, 0.3333, 0.353], ["Si", 0.3333, 0.6667, 0.353], ["Si", 0.3333, 0.1667, 0.353], ["Si", 0.5, 0.5, 0.353], ["Si", 0.6667, 0.8333, 0.353], ["Si", 0.5, 1.0, 0.353], ["Si", 0.6667, 0.3333, 0.353], ["Si", 0.8333, 0.6667, 0.353], ["Si", 0.8333, 0.1667, 0.353], ["C", 0.1667, 0.6667, 0.3402], ["C", 0.3333, 0.0, 0.3402], ["C", 0.1667, 0.1667, 0.3402], ["C", 0.3333, 0.5, 0.3402], ["C", 0.5, 0.8333, 0.3402], ["C", 0.5, 0.3333, 0.3402], ["C", 0.6667, 0.6667, 0.3402], ["C", 0.8333, 0.0, 0.3402], ["C", 0.6667, 0.1667, 0.3402], ["C", 0.8333, 0.5, 0.3402], ["C", 0.0, 0.8333, 0.3402], ["C", 0.0, 0.3333, 0.3402], ["H", 0.1667, 0.6667, 0.3184], ["H", 0.3333, 0.0, 0.3184], ["H", 0.1667, 0.1667, 0.3184], ["H", 0.3333, 0.5, 0.3184], ["H", 0.5, 0.8333, 0.3184], ["H", 0.5, 0.3333, 0.3184], ["H", 0.6667, 0.6667, 0.3184], ["H", 0.8333, 0.0, 0.3184], ["H", 0.6667, 0.1667, 0.3184], ["H", 0.8333, 0.5, 0.3184], ["H", 0.0, 0.8333, 0.3184], ["H", 0.0, 0.3333, 0.3184], ["Si", 0.9984, 0.4991, 0.0009], ["Si", 0.1686, 0.8355, 0.9994], ["Si", 0.9956, 0.9948, 0.9979], ["Si", 0.1657, 0.3362, 0.0003], ["Si", 0.3336, 0.6672, 0.0011], ["Si", 0.3349, 0.1742, 0.999], ["Si", 0.4981, 0.5025, 0.0016], ["Si", 0.6616, 0.831, 0.0019], ["Si", 0.4969, 0.9989, 0.0001], ["Si", 0.6685, 0.3355, 0.0002], ["Si", 0.8345, 0.6677, 0.9998], ["Si", 0.8299, 0.1667, 0.9997], ["C", 0.1657, 0.6671, 0.0125], ["C", 0.3327, 0.0044, 0.0121], ["C", 0.1628, 0.1654, 0.0111], ["C", 0.3317, 0.5007, 0.014], ["C", 0.4977, 0.8342, 0.0139], ["C", 0.5019, 0.3365, 0.0127], ["C", 0.6678, 0.667, 0.0133], ["C", 0.832, 1.0, 0.0116], ["C", 0.6639, 0.1658, 0.0126], ["C", 0.8339, 0.502, 0.0129], ["C", 0.0011, 0.8338, 0.0122], ["C", 0.9975, 0.3321, 0.013], ["Si", 0.1663, 0.6666, 0.0512], ["Si", 0.3331, 0.0011, 0.0509], ["Si", 0.1655, 0.1657, 0.0505], ["Si", 0.3328, 0.5001, 0.0518], ["Si", 0.4994, 0.8335, 0.0518], ["Si", 0.5005, 0.3336, 0.0512], ["Si", 0.6671, 0.6663, 0.0515], ["Si", 0.8336, 0.0004, 0.0508], ["Si", 0.6659, 0.1662, 0.0511], ["Si", 0.8334, 0.5005, 0.0513], ["Si", 0.0004, 0.8336, 0.0509], ["Si", 0.9994, 0.3328, 0.0513], ["C", 0.1667, 0.5, 0.064], ["C", 0.3333, 0.8333, 0.064], ["C", 0.1667, 1.0, 0.064], ["C", 0.3333, 0.3333, 0.064], ["C", 0.5, 0.6667, 0.064], ["C", 0.5, 0.1667, 0.064], ["C", 0.6667, 0.5, 0.064], ["C", 0.8333, 0.8333, 0.064], ["C", 0.6667, 1.0, 0.064], ["C", 0.8333, 0.3333, 0.064], ["C", 0.0, 0.6667, 0.064], ["C", 0.0, 0.1667, 0.064], ["Si", 0.1667, 0.5, 0.1026], ["Si", 0.3333, 0.8333, 0.1026], ["Si", 0.1667, 1.0, 0.1026], ["Si", 0.3333, 0.3333, 0.1026], ["Si", 0.5, 0.6667, 0.1026], ["Si", 0.5, 0.1667, 0.1026], ["Si", 0.6667, 0.5, 0.1026], ["Si", 0.8333, 0.8333, 0.1026], ["Si", 0.6667, 1.0, 0.1026], ["Si", 0.8333, 0.3333, 0.1026], ["Si", 0.0, 0.6667, 0.1026], ["Si", 0.0, 0.1667, 0.1026], ["C", 0.1667, 0.6667, 0.1154], ["C", 0.3333, 0.0, 0.1154], ["C", 0.1667, 0.1667, 0.1154], ["C", 0.3333, 0.5, 0.1154], ["C", 0.5, 0.8333, 0.1154], ["C", 0.5, 0.3333, 0.1154], ["C", 0.6667, 0.6667, 0.1154], ["C", 0.8333, 0.0, 0.1154], ["C", 0.6667, 0.1667, 0.1154], ["C", 0.8333, 0.5, 0.1154], ["C", 0.0, 0.8333, 0.1154], ["C", 0.0, 0.3333, 0.1154], ["Si", 0.1667, 0.6667, 0.1539], ["Si", 0.3333, 0.0, 0.1539], ["Si", 0.1667, 0.1667, 0.1539], ["Si", 0.3333, 0.5, 0.1539], ["Si", 0.5, 0.8333, 0.1539], ["Si", 0.5, 0.3333, 0.1539], ["Si", 0.6667, 0.6667, 0.1539], ["Si", 0.8333, 0.0, 0.1539], ["Si", 0.6667, 0.1667, 0.1539], ["Si", 0.8333, 0.5, 0.1539], ["Si", 0.0, 0.8333, 0.1539], ["Si", 0.0, 0.3333, 0.1539], ["C", 1.0, 0.5, 0.1666], ["C", 0.1667, 0.8333, 0.1666], ["C", 0.0, 0.0, 0.1666], ["C", 0.1667, 0.3333, 0.1666], ["C", 0.3333, 0.6667, 0.1666], ["C", 0.3333, 0.1667, 0.1666], ["C", 0.5, 0.5, 0.1666], ["C", 0.6667, 0.8333, 0.1666], ["C", 0.5, 1.0, 0.1666], ["C", 0.6667, 0.3333, 0.1666], ["C", 0.8333, 0.6667, 0.1666], ["C", 0.8333, 0.1667, 0.1666], ["Si", 1.0, 0.5, 0.2051], ["Si", 0.1667, 0.8333, 0.2051], ["Si", 0.0, 0.0, 0.2051], ["Si", 0.1667, 0.3333, 0.2051], ["Si", 0.3333, 0.6667, 0.2051], ["Si", 0.3333, 0.1667, 0.2051], ["Si", 0.5, 0.5, 0.2051], ["Si", 0.6667, 0.8333, 0.2051], ["Si", 0.5, 1.0, 0.2051], ["Si", 0.6667, 0.3333, 0.2051], ["Si", 0.8333, 0.6667, 0.2051], ["Si", 0.8333, 0.1667, 0.2051], ["C", 0.1667, 0.6667, 0.218], ["C", 0.3333, 0.0, 0.218], ["C", 0.1667, 0.1667, 0.218], ["C", 0.3333, 0.5, 0.218], ["C", 0.5, 0.8333, 0.218], ["C", 0.5, 0.3333, 0.218], ["C", 0.6667, 0.6667, 0.218], ["C", 0.8333, 0.0, 0.218], ["C", 0.6667, 0.1667, 0.218], ["C", 0.8333, 0.5, 0.218], ["C", 0.0, 0.8333, 0.218], ["C", 0.0, 0.3333, 0.218], ["H", 0.1667, 0.6667, 0.2398], ["H", 0.3333, 0.0, 0.2398], ["H", 0.1667, 0.1667, 0.2398], ["H", 0.3333, 0.5, 0.2398], ["H", 0.5, 0.8333, 0.2398], ["H", 0.5, 0.3333, 0.2398], ["H", 0.6667, 0.6667, 0.2398], ["H", 0.8333, 0.0, 0.2398], ["H", 0.6667, 0.1667, 0.2398], ["H", 0.8333, 0.5, 0.2398], ["H", 0.0, 0.8333, 0.2398], ["H", 0.0, 0.3333, 0.2398], ["O", 0.1624, 0.8733, 0.687], ["O", 0.7776, 0.9989, 0.7808], ["Nb", 0.1042, 0.6944, 0.7776], ["Nb", 0.3481, 0.9756, 0.6154], ["O", 0.8493, 0.8485, 0.638], ["Nb", 0.769, 0.5862, 0.7431], ["O", 0.4437, 0.2688, 0.9141], ["O", 0.1229, 0.0129, 0.7295], ["O", 0.0428, 0.1683, 0.7496], ["O", 0.4773, 0.8048, 0.9236], ["O", 0.1076, 0.6029, 0.6808], ["Ti", 0.8494, 0.5315, 0.6138], ["O", 0.1419, 0.6854, 0.7428], ["O", 0.8238, 0.1734, 0.5898], ["O", 0.8388, 0.6243, 0.9108], ["O", 0.3418, 0.4576, 0.8759], ["O", 0.4928, 0.9952, 0.5905], ["O", 0.1664, 0.9536, 0.6356], ["O", 0.0141, 0.0092, 0.5932], ["Ti", 0.9495, 0.1662, 0.7801], ["O", 0.5229, 0.7278, 0.7962], ["O", 0.595, 0.4322, 0.8669], ["O", 0.1867, 0.669, 0.9256], ["O", 0.9728, 0.1627, 0.6355], ["O", 0.8229, 0.1772, 0.9661], ["Nb", 0.522, 0.0918, 0.7259], ["O", 0.9702, 0.4908, 0.5919], ["Nb", 0.3555, 0.5543, 0.7946], ["Nb", 0.5347, 0.6861, 0.9402], ["Ti", 0.1498, 0.0719, 0.7682], ["O", 0.4797, 0.9807, 0.9669], ["O", 0.3494, 0.2093, 0.9663], ["O", 0.4759, 0.1539, 0.635], ["Nb", 0.4302, 0.3584, 0.7377], ["O", 0.9935, 0.4843, 0.9669], ["O", 0.1766, 0.4713, 0.6419], ["O", 0.9929, 0.3618, 0.9226], ["Ti", 0.6518, 0.8138, 0.6328], ["Ti", 0.0396, 0.4267, 0.6672], ["O", 0.6677, 0.3458, 0.5911], ["O", 0.1801, 0.3456, 0.591], ["O", 0.6738, 0.4667, 0.6351], ["Ti", 0.7715, 0.3467, 0.7657], ["O", 0.6379, 0.152, 0.7569], ["Nb", 0.6708, 0.4554, 0.9038], ["Nb", 0.246, 0.0986, 0.904], ["O", 0.5975, 0.5369, 0.724], ["O", 0.8358, 0.6567, 0.5912], ["Nb", 0.3362, 0.8543, 0.9406], ["O", 0.1965, 0.8522, 0.5902], ["Nb", 0.0656, 0.1474, 0.7049], ["O", 0.1948, 0.2137, 0.9228], ["O", 0.4973, 0.2468, 0.717], ["O", 0.0774, 0.1242, 0.7978], ["Ti", 0.6642, 0.8203, 0.7686], ["Ti", 0.3743, 0.3494, 0.9405], ["Nb", 0.8133, 0.1742, 0.627], ["O", 0.6619, 0.9988, 0.6375], ["Ti", 0.1439, 0.7577, 0.6579], ["O", 0.3347, 0.9826, 0.9154], ["Nb", 0.9042, 0.8126, 0.9363], ["O", 0.3356, 0.6702, 0.9674], ["O", 0.3706, 0.4831, 0.7623], ["O", 0.8624, 0.3468, 0.6466], ["O", 0.1356, 0.8868, 0.7781], ["O", 0.6387, 0.8102, 0.9691], ["O", 0.3346, 0.5098, 0.9275], ["O", 0.3191, 0.8283, 0.6402], ["O", 0.983, 0.6556, 0.638], ["O", 0.3537, 0.16, 0.5912], ["O", 0.4812, 0.4725, 0.591], ["Nb", 0.3171, 0.4915, 0.6162], ["O", 0.6926, 0.3436, 0.9671], ["O", 0.7657, 0.7287, 0.767], ["O", 0.5917, 0.8216, 0.7357], ["O", 0.824, 0.4317, 0.7338], ["O", 0.0603, 0.9268, 0.9115], ["O", 0.3428, 0.9435, 0.7331], ["O", 0.1834, 0.8376, 0.9659], ["O", 0.726, 0.3227, 0.9144], ["O", 0.3547, 0.3471, 0.6347], ["O", 0.2781, 0.306, 0.7155], ["O", 0.6353, 0.4138, 0.7673], ["O", 0.9318, 0.7226, 0.7243], ["O", 0.2126, 0.6119, 0.7959], ["Nb", 0.5049, 0.3295, 0.6188], ["Ti", 0.8278, 0.3235, 0.9463], ["O", 0.7397, 0.8035, 0.9239], ["O", 0.4881, 0.6458, 0.6331], ["O", 0.2747, 0.1629, 0.867], ["O", 0.3666, 0.4296, 0.8209], ["O", 0.8417, 0.6745, 0.9661], ["Ti", 0.6732, 0.9077, 0.7022], ["Nb", 0.0233, 0.0046, 0.632], ["Nb", 0.3972, 0.3651, 0.856], ["O", 0.3291, 0.6388, 0.591], ["O", 0.6418, 0.8055, 0.6732], ["O", 0.6092, 0.0411, 0.6985], ["O", 0.0878, 0.0845, 0.6722], ["O", 0.3357, 0.2084, 0.7656], ["Nb", 0.1566, 0.4921, 0.9401], ["O", 0.8662, 0.0116, 0.7089], ["O", 0.9081, 0.5745, 0.779], ["O", 0.5652, 0.5274, 0.9229], ["Ti", 0.1355, 0.8493, 0.722], ["O", 0.912, 0.3142, 0.7832], ["O", 0.0372, 0.3013, 0.6929], ["O", 0.4873, 0.5102, 0.9683], ["O", 0.9757, 0.9635, 0.9645], ["O", 0.6705, 0.8335, 0.5941], ["O", 0.1733, 0.3574, 0.9673]]}, "definitions": "The barrier for holes is the channel's valence edge less the insulator's, and that for electrons is the insulator's conduction edge less the channel's. By our own rule, the glass's valence edge passes over one filled level for every 20 anions, which in oxides usually puts it 0.2 to 0.7 eV under the highest, and with nitrogen can put it further. Its conduction edge passes over up to as many empty levels that are spread over fewer than ten atoms.", "run_times": ["r²SCAN and HSE06 on the channel's crystal (8 atoms): 8 s on 16 vCPUs (Intel Xeon).", "melt, quench and vibrations of the glass with PET-MAD, 6 runs (99 atoms): 2,162 to 2,311 s each on 4 vCPUs (AMD EPYC).", "r²SCAN relaxation of the glass in the DFT code, 6 runs (99 atoms): 244 to 879 s each on 16 vCPUs (Intel Xeon).", "levels of the glass in the DFT code, once with HSE06 and twice with dielectric-dependent PBE0, 6 runs (99 atoms): 373 to 665 s each on 16 vCPUs (Intel Xeon).", "melt and quench of the insulator on the channel with PET-MAD, 10 runs (279 atoms): 1,101 to 1,541 s each on 16 vCPUs (AMD EPYC).", "r²SCAN relaxation of the stack in the DFT code, 10 runs (375 atoms): 203 to 591 s each on 16 vCPUs (Intel Xeon)."]}